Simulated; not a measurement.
{"formula": "Ca2LuSbO6", "space_group": "R-3", "property": "band gap", "method": {"name": "HSE06, without phonons or spin–orbit coupling, but for the values that name the coupling", "program": "dft", "known_error": "In our tests on crystals other than halides to which it gave 4 to 6 eV, HSE06 missed 14 measured band gaps by 0.4 eV on average, nearly always too narrow, and 28 edges of absorption by as much, either way."}, "notes": ["The change that spin–orbit coupling makes to the gap is from HSE06 made self-consistent with it.", "Coordinates of k are in the reciprocal axes of the conventional cell."], "structure": {"cell": {"a": 5.711, "c": 13.85}, "sites": [["Ca", "6c", 0, 0, 0.2668], ["Lu", "3a", 0, 0, 0], ["Sb", "3b", 0, 0, 0.5], ["O", "18f", 0.0273, 0.4177, 0.2506]], "relaxed_in": "r²SCAN", "starting_structure": "a calculated one, made by putting other elements into a structure from the Materials Project or the Crystallography Open Database and relaxing it with the learned potential PET-OMat"}, "values": {"band_gap_eV": 5.59, "gap_type": "indirect", "valence_top_at": "zone-boundary point k = (0.5, 0, 0.5)", "conduction_bottom_at": "Γ", "least_direct_gap_eV": 5.85, "least_direct_gap_at": "Γ", "band_gap_with_spin_orbit_eV": 5.58, "least_direct_gap_with_spin_orbit_eV": 5.84}, "ground_state": {"method": "r²SCAN", "program": "dft", "energy_above_hull_meV_per_atom": 27, "band_gap_eV": 4.42, "band_gap_with_spin_orbit_eV": 4.29, "magnetic_order": "none"}, "notes_on_the_results": {"notes": ["The remaining notes are on the crystal's structure and ground state.", "The crystal lies 27 meV per atom above another structure of this formula, one from our own calculations in space group P2_1/c."]}, "run_times": {"this_property": ["HSE06 single point with band energies (10 atoms, 50 k-points, bands at 2 k-points): 13 s on 16 vCPUs (Intel Xeon).", "HSE06 single point with band energies (10 atoms, 3×3×3 k-mesh, bands at 1 k-point): 7 s on 16 vCPUs (Intel Xeon).", "HSE06+SOC single point with band energies (10 atoms, 3×3×3 k-mesh, bands at 1 k-point): 42 s on 16 vCPUs (Intel Xeon).", "Together these used 17 vCPU-minutes."]}}